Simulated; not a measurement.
{"formula": "Th5PSe4", "space_group": "I4/mmm", "property": "electric field gradients and quadrupole couplings", "method": {"name": "r²SCAN+rVV10", "program": "dft", "known_error": "In our tests on 74 crystals, 83 quadrupole couplings of various elements lay typically 10% from the measured ones, and within 25% four times in five, though small ones can be far off."}, "notes": ["The gradients are for atoms at rest. Vzz is the tensor's principal value of largest size. A coupling is the size of eQVzz/h, for the isotope's tabulated quadrupole moment Q (Stone, IAEA, INDC(NDS)-0833, 2021). A site's number counts its element's sites in the structure's order.", "Spin–orbit coupling is left out, which can move the gradients at and beside Th. In our tests it moved some heavy elements' by next to nothing, and Bi's in Bi₂Se₃ by over half.", "We haven't compared a gradient at Th1, Th2 and Th3 with measurement, so the known error doesn't cover it."], "caution": "Some of these results are doubtful; see the notes after them.", "structure": {"cell": {"a": 4.176, "c": 29.547}, "sites": [["Th", "2a", 0, 0, 0], ["Th", "4e", 0, 0, 0.2014], ["Th", "4e", 0, 0, 0.4035], ["P", "2b", 0, 0, 0.5], ["Se", "4e", 0, 0, 0.1006], ["Se", "4e", 0, 0, 0.3018]], "relaxed_in": "r²SCAN+rVV10", "starting_structure": "a calculated one from the Alexandria database"}, "values": {"sites": {"Th1": {"Vzz_1e21_V_per_m2": 14.9, "asymmetry": 0.0, "Vzz_axis": "along c (towards a neighbouring Se)", "isotope": "229Th", "quadrupole_coupling_size_MHz": 1117, "highest_NQR_line_MHz": 335}, "Th2": {"Vzz_1e21_V_per_m2": 1.4, "asymmetry": 0.0, "Vzz_axis": "along c (towards a neighbouring Se)", "isotope": "229Th", "quadrupole_coupling_size_MHz": 105, "highest_NQR_line_MHz": 31.5}, "Th3": {"Vzz_1e21_V_per_m2": -7.21, "asymmetry": 0.0, "Vzz_axis": "along c (along its bonds to P and Se)", "isotope": "229Th", "quadrupole_coupling_size_MHz": 542, "highest_NQR_line_MHz": 163}, "P": {"Vzz_1e21_V_per_m2": -1.02, "asymmetry": 0.0}, "Se1": {"Vzz_1e21_V_per_m2": 0.17, "asymmetry": 0.0}, "Se2": {"Vzz_1e21_V_per_m2": 0.37, "asymmetry": 0.0}}}, "ground_state": {"method": "r²SCAN+rVV10", "program": "dft", "energy_above_hull_meV_per_atom": 18, "magnetic_order": "none"}, "notes_on_the_results": {"notes": ["At Th2, a coarser mesh of k-points changes the gradient by 18%.", "At P, Se1 and Se2, a coarser mesh of k-points may change the gradient by up to a quarter, or by 0.04 × 10²¹ V/m² where it is small."]}, "run_times": {"this_property": ["r²SCAN+rVV10 single point with electric field gradients, 2 runs (10 atoms): 11 s (675 k-points) and 24 s (1,600 k-points) on 16 vCPUs (Intel Xeon)."]}}